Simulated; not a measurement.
{"formula": "Zr2NiCu3Si4", "space_group": "P-4m2", "property": "relaxed structure and formation energy", "method": {"name": "r²SCAN", "program": "dft", "known_error": "On alloys and other crystals with few anions or none in our tests, it missed measured formation enthalpies by 0.05 eV per atom and volumes by 1.5% on average. Its competing phases and elements may have used any of our builds. Put on one zero, their energies agreed within 0.13 meV per atom in nine of ten, but about one magnetic run in fifty ended in another state."}, "notes": ["A learned potential took the relaxation's first steps, and DFT finished it. No distortion of lower symmetry was looked for, except any that an order of spins or orbitals brings, so the crystal may be unstable against one.", "The hull is built from a list of measured and predicted phases of these elements, in the same method. Most of those were relaxed by a learned potential and then loosely by DFT, which in a few left the potential's cell as it was.", "In our tests the cohesive energies of 22 transition metals missed by 0.4 eV per atom on average, and a compound carries its elements' errors in proportion.", "The states at the Fermi level are averaged over about 0.1 eV.", "A label such as Cu1 counts that element's sites, in the structure's order.", "Our list of phases has no other structure of this formula, so none was compared."], "structure": {"cell": {"a": 3.744, "c": 10.022}, "sites": [["Zr", "2g", 0, 0.5, 0.2474], ["Ni", "1a", 0, 0, 0], ["Cu", "1b", 0.5, 0.5, 0], ["Cu", "1c", 0.5, 0.5, 0.5], ["Cu", "1d", 0, 0, 0.5], ["Si", "2g", 0, 0.5, 0.6405], ["Si", "2g", 0, 0.5, 0.87]], "relaxed_in": "r²SCAN", "before_relaxation": {"source": "a guess, made by putting other elements into another crystal's structure, and relaxing or resizing it with learned potentials", "space_group": "P-4m2", "cell": {"a": 3.744, "c": 10.003}, "sites": [["Zr", "2g", 0, 0.5, 0.2478], ["Ni", "1a", 0, 0, 0], ["Cu", "1b", 0.5, 0.5, 0], ["Cu", "1c", 0.5, 0.5, 0.5], ["Cu", "1d", 0, 0, 0.5], ["Si", "2g", 0, 0.5, 0.6398], ["Si", "2g", 0, 0.5, 0.8693]]}}, "values": {"formation_energy_eV_per_atom": -0.607, "energy_above_hull_meV_per_atom": 0, "cohesive_energy_eV_per_atom": 5.25, "band_gap_eV": 0.0, "states_at_fermi_level_per_eV_per_atom": 0.24, "unenhanced_sommerfeld_coefficient_mJ_per_K2_per_mol_of_atoms": 0.56, "density_g_per_cm3": 6.43, "volume_Å3_per_atom": 14.05, "magnetic_order": "none", "dimensions_of_bonding": 3, "is_polar": false, "nearest_neighbours_Å": {"Cu–Si": 2.28, "Ni–Si": 2.28, "Si–Si": 2.3, "Zr–Si": 2.88}, "neighbours": {"Zr": "8 Si (4 at 2.88 and 4 at 2.90 Å), 2 Ni at 3.11 Å, 6 Cu (2 at 3.11 and 4 at 3.15 Å) and 4 Zr at 3.74 Å", "Ni": "4 Si at 2.28 Å, 4 Cu at 2.65 Å and 4 Zr at 3.11 Å [distorted cuboctahedron]", "Cu1": "4 Si at 2.28 Å, 4 Ni at 2.65 Å and 4 Zr at 3.11 Å [distorted cuboctahedron]", "Cu2 and Cu3": "4 Si at 2.34 Å, 4 Cu at 2.65 Å and 4 Zr at 3.15 Å [distorted cuboctahedron]", "Si1": "1 Si at 2.30 Å, 4 Cu at 2.34 Å and 4 Zr at 2.88 Å", "Si2": "2 Ni at 2.28 Å, 2 Cu at 2.28 Å, 1 Si at 2.30 Å and 4 Zr at 2.90 Å"}, "shortest_distances_of_other_pairs_Å": {"Ni–Ni": 3.74}, "lowest_mixture_of_other_formulas": [{"formula": "ZrCu2Si2", "space_group": "I4/mmm", "share_of_atoms": 0.5, "formation_energy_eV_per_atom": -0.5, "structure_is_from": "Alexandria"}, {"formula": "ZrNiCuSi2", "space_group": "I-4m2", "share_of_atoms": 0.5, "formation_energy_eV_per_atom": -0.698, "structure_is_from": "Alexandria"}], "energy_above_that_mixture_meV_per_atom": -7}, "notes_on_the_results": {"notes": ["The formation energy is relative to ω-Zr (lower in r²SCAN than its usual form), ferromagnetic fcc Ni, fcc Cu and diamond Si.", "The relaxed crystal is itself among the listed phases, one built by analogy with a form of U₂NiCu₃Si₄.", "No lower state came from starting with parallel spins."]}, "run_times": {"relaxation_and_ground_state": ["The learned potential PET-OMat, first guess at the structure, which DFT may not use (10 atoms): 11 s on 4 vCPUs (AMD EPYC).", "r²SCAN single point, 5 runs (10 atoms): from 12 s (256 k-points, light settings) to 24 s (256 k-points, spin-polarised, light settings) on 4 vCPUs (AMD EPYC), summing to 91 s.", "r²SCAN relaxation (10 atoms, 256 k-points, 5 steps): 19 s on 4 vCPUs (AMD EPYC).", "r²SCAN relaxation (10 atoms, 600 k-points, 4 steps): 14 s on 16 vCPUs (AMD EPYC).", "r²SCAN single point with band energies (10 atoms, 324 k-points, bands at 164 k-points): 13 s on 16 vCPUs (AMD EPYC).", "Together these used 15 vCPU-minutes."]}}